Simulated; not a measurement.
{"material": "Cu(111) on Li₂CO₃(001) (zabuyelite structure)", "family": "metal films on oxides and halides", "design": {"metal": "Cu(111)", "substrate": "Li2CO3(001)"}, "interface": "Cu(111) on Li₂CO₃(001) (zabuyelite structure)", "metal_structure": "fcc", "model": "A clean film on a clean face, at 0 K. It is strained to a common cell with at least six of its atoms to a layer, and never to a smaller one or a multiple of that, even where the two lattices match, so it usually meets the face at many different sites. The work of adhesion is the work to part them, or twice the metal's surface energy if that is less. The contact angle follows from it by the Young–Dupré equation.", "method": "r²SCAN+rVV10 with PAW at 450 eV, in the DFT code. The learned potential PET-MAD searched for the face's reconstruction and the film's placing, and DFT relaxed the lowest that it found, with the ceramic's lower half held and the film's outer layers rigid. There is no dipole correction. Each material's crystal and surface energy, and an insulator's band edges, were calculated once beforehand, and aren't among this design's timed runs.", "check_against_measurements": {"summary": "The work of adhesion was compared with published wetting, mostly read at second hand (Harding 1970, Ogino 1973, Li 1992, Gladkikh 2015, and others). Nearly all is of liquid drops, whose works were divided by 0.78, the median ratio of the liquids' measured tensions to the calculated surface energies. On 46 pairs, changes were 0.73 J/m² off, against 0.84 for predicting none, but changes of substrate alone were no better than predicting none, and Fe, Co and Ni on silica came out about 1 J/m² too low. So the least change is supported only for a change of metal. A single contact angle, fitted to all pairs, does better, at 0.60. Pairs that reacted in the laboratory were left out, though some are allowed here, such as Ti on MgO. The angle was not scored, and the height and the barrier are unchecked. Three pairs that were found later, on Y₂O₃ and BaTiO₃, were missed by 0.4 to 0.6 J/m², and leave those figures nearly as they are. Only 16 of the listed crystals were compared, so the rest are unchecked, as are films of Sb, Bi and compounds.", "properties": {"work of adhesion": {"bar": "missed, with an error in a change of 0.73 J/m² where at most 0.45 was allowed, and 73% of signs right where 80% were needed", "least_change_taken_as_resolved": "0.8 J/m²"}}, "failed": {"a work of adhesion's change between two substrates": "an error in a change of 0.68 J/m², against a bar of 0.45 and 0.60 for predicting no change"}}, "caution": "Some of these results are doubtful; see the notes after them.", "work_of_adhesion_J_per_m2": 0.41, "work_to_part_J_per_m2": 0.41, "work_to_part_before_sides_relax_J_per_m2": 0.45, "work_to_part_by_PET_MAD_J_per_m2": 0.2, "given_back_as_sides_relax_J_per_m2": {"film": 0.02, "ceramic": 0.03}, "contact_angle_degrees": 141, "metal_surface_energy_J_per_m2": 1.85, "ceramic_surface_energy_mean_of_both_faces_J_per_m2": 0.36, "first_layer_above_highest_ceramic_atom_angstrom": 2.56, "first_layer_to_nearest_ceramic_atom": {"Cu–Li": {"least_angstrom": 2.83, "mean_angstrom": 3.21, "film_atoms": 15, "film_atoms_near_the_least": 7, "near_means_within_angstrom": 0.35}, "Cu–O": {"least_angstrom": 2.39, "mean_angstrom": 3.19, "film_atoms": 15, "film_atoms_near_the_least": 1, "near_means_within_angstrom": 0.35}, "Cu–C": {"least_angstrom": 3.12, "mean_angstrom": 3.54, "film_atoms": 15, "film_atoms_near_the_least": 7, "near_means_within_angstrom": 0.35}}, "in_the_top_angstrom_of_a_cell_of_the_bare_face": "3 O, 2 Li and 1 C", "area_angstrom2": 82.4, "film_principal_strains": [0.0662, -0.0613], "angle_as_laid_between_film_shortest_in_plane_bond_and_face_shortest_repeat_degrees": 12.3, "k_mesh": [3, 3, 1], "electron_barrier_with_HSE06_edges_eV": 4.1, "ceramic_HSE06_gap_on_its_mesh_eV": 7.21, "barrier_range_over_the_middle_atoms_eV": 0.2, "barrier_definition": "The bulk's HSE06 conduction edge, lined up on the electrostatic potential at the slab's middle atoms, less the slab's r²SCAN+rVV10 Fermi level. The range is the span of those atoms' line-ups. That span is between single sites of a thin, relaxed slab, and isn't the mean's error. In 173 test designs the innermost atoms alone moved the mean by at most about 0.25 eV.", "bulk_HSE06_and_r2SCAN_edges_seconds_on_16_CPUs": 14, "crystals": ["Li₂CO₃ is indexed in C2/c, with a = 8.307 Å, b = 4.961 Å, c = 6.047 Å, β = 114.2°, as DFT relaxed it. It started from the Crystallography Open Database's entry 9009642, which PET-MAD relaxed first."], "structure_relaxed_by_PET_MAD": {"cell_angstrom": [[-0.249, 8.518, 0.0], [-9.676, 0.0, 0.0], [0.0, 0.0, 28.663]], "elements": ["Li", "Li", "Li", "Li", "O", "O", "O", "O", "C", "C", "C", "C", "O", "O", "O", "O", "O", "O", "O", "O", "Li", "Li", "Li", "Li", "Li", "Li", "Li", "Li", "O", "O", "O", "O", "C", "C", "C", "C", "O", "O", "O", "O", "O", "O", "O", "O", "Li", "Li", "Li", "Li", "Li", "Li", "Li", "Li", "O", "O", "O", "O", "C", "C", "C", "C", "O", "O", "O", "O", "O", "O", "O", "O", "Li", "Li", "Li", "Li", "Li", "Li", "Li", "Li", "O", "O", "O", "O", "C", "C", "C", "C", "O", "O", "O", "O", "O", "O", "O", "O", "Li", "Li", "Li", "Li", "Cu", "Cu", "Cu", "Cu", "Cu", "Cu", "Cu", "Cu", "Cu", "Cu", "Cu", "Cu", "Cu", "Cu", "Cu", "Cu", "Cu", "Cu", "Cu", "Cu", "Cu", "Cu", "Cu", "Cu", "Cu", "Cu", "Cu", "Cu", "Cu", "Cu", "Cu", "Cu", "Cu", "Cu", "Cu", "Cu", "Cu", "Cu", "Cu", "Cu", "Cu", "Cu", "Cu", "Cu", "Cu", "Cu", "Cu", "Cu", "Cu", "Cu", "Cu", "Cu", "Cu", "Cu", "Cu", "Cu", "Cu", "Cu", "Cu", "Cu"], "positions_angstrom": [[-4.203, 6.586, 5.521], [-1.66, 2.327, 5.521], [-9.041, 6.586, 5.521], [-6.498, 2.327, 5.521], [-4.88, 8.308, 5.5], [-2.336, 4.049, 5.5], [-9.717, 8.308, 5.5], [-7.174, 4.049, 5.5], [-6.591, 5.158, 5.733], [-4.047, 0.899, 5.733], [-1.753, 5.158, 5.733], [-8.885, 0.899, 5.733], [-2.393, 6.263, 5.687], [-9.526, 2.003, 5.687], [-7.231, 6.263, 5.687], [-4.688, 2.003, 5.687], [-5.324, 5.168, 6.04], [-2.781, 0.909, 6.04], [-0.486, 5.168, 6.04], [-7.619, 0.909, 6.04], [-1.78, 7.97, 6.153], [-8.913, 3.711, 6.153], [-6.618, 7.97, 6.153], [-4.075, 3.711, 6.153], [-5.063, 5.33, 8.017], [-2.52, 1.071, 8.017], [-0.225, 5.33, 8.017], [-7.358, 1.071, 8.017], [-1.497, 8.151, 8.146], [-8.629, 3.892, 8.146], [-6.335, 8.151, 8.146], [-3.791, 3.892, 8.146], [-5.085, 8.139, 8.468], [-2.542, 3.88, 8.468], [-0.247, 8.139, 8.468], [-7.38, 3.88, 8.468], [-4.427, 7.048, 8.451], [-1.883, 2.788, 8.451], [-9.265, 7.048, 8.451], [-6.721, 2.788, 8.451], [-6.797, 4.982, 8.811], [-4.254, 0.723, 8.811], [-1.959, 4.982, 8.811], [-9.091, 0.723, 8.811], [-2.626, 6.793, 8.936], [-0.082, 2.534, 8.936], [-7.464, 6.793, 8.936], [-4.92, 2.534, 8.936], [-6.438, 5.155, 10.768], [-3.907, 0.893, 10.778], [-1.6, 5.148, 10.757], [-8.74, 0.88, 10.773], [-2.254, 6.967, 10.917], [-9.408, 2.696, 10.924], [-7.125, 6.965, 10.921], [-4.567, 2.712, 10.915], [-1.702, 8.064, 11.315], [-8.829, 3.803, 11.261], [-6.541, 8.062, 11.275], [-3.983, 3.813, 11.26], [-4.638, 4.905, 11.275], [-2.135, 0.621, 11.368], [-9.49, 4.891, 11.274], [-6.951, 0.634, 11.308], [-5.29, 8.051, 11.601], [-2.733, 3.802, 11.59], [-0.459, 8.07, 11.675], [-7.578, 3.801, 11.586], [-3.998, 6.622, 11.701], [-1.471, 2.354, 11.706], [-8.86, 6.609, 11.728], [-6.309, 2.36, 11.695], [-4.982, 8.286, 13.568], [-2.415, 4.007, 13.562], [-9.813, 8.254, 13.659], [-7.262, 4.026, 13.557], [-3.664, 6.86, 13.726], [-1.176, 2.523, 13.712], [-8.554, 6.803, 13.737], [-6.027, 2.558, 13.698], [-2.436, 6.82, 14.116], [-9.613, 2.544, 14.076], [-7.288, 6.828, 14.014], [-4.765, 2.579, 13.991], [-6.619, 5.741, 14.001], [-4.111, 1.48, 14.02], [-1.782, 5.731, 14.075], [-8.99, 1.435, 14.255], [-1.857, 7.907, 14.532], [-9.013, 3.657, 14.25], [-6.714, 7.941, 14.276], [-4.179, 3.691, 14.224], [-4.814, 5.448, 14.347], [-2.319, 1.146, 14.317], [-9.643, 5.408, 14.407], [-7.14, 1.171, 14.349], [-12.727, 12.571, 17.021], [-12.023, 10.304, 17.081], [-11.564, 16.543, 16.827], [-10.85, 14.268, 17.076], [-15.332, 13.131, 17.071], [-14.609, 10.86, 17.034], [-13.9, 8.596, 17.039], [-13.47, 14.828, 17.068], [-17.915, 13.698, 17.054], [-17.173, 11.43, 17.035], [-16.491, 9.15, 17.075], [-16.016, 15.404, 17.012], [-10.136, 12.005, 17.027], [-19.06, 9.732, 16.959], [-18.635, 15.959, 17.034], [-12.255, 14.025, 19.081], [-11.524, 11.763, 19.068], [-10.79, 9.487, 19.021], [-10.382, 15.742, 19.035], [-14.842, 14.6, 19.082], [-14.119, 12.322, 19.068], [-13.422, 10.049, 19.08], [-12.898, 16.317, 19.017], [-17.426, 15.176, 19.06], [-16.732, 12.892, 19.083], [-16.006, 10.622, 19.072], [-15.541, 16.863, 19.076], [-19.316, 13.468, 19.078], [-18.611, 11.192, 19.047], [-17.916, 8.921, 19.059], [-11.759, 15.502, 21.107], [-11.047, 13.23, 21.107], [-10.336, 10.959, 21.107], [-9.624, 8.687, 21.107], [-14.356, 16.07, 21.107], [-13.644, 13.798, 21.107], [-12.932, 11.526, 21.107], [-12.221, 9.255, 21.107], [-16.952, 16.638, 21.107], [-16.241, 14.366, 21.107], [-15.529, 12.094, 21.107], [-14.818, 9.823, 21.107], [-18.838, 14.934, 21.107], [-18.126, 12.662, 21.107], [-17.415, 10.391, 21.107], [-12.541, 12.852, 23.163], [-11.83, 10.58, 23.163], [-11.367, 16.827, 23.163], [-10.656, 14.555, 23.163], [-15.138, 13.42, 23.163], [-14.427, 11.148, 23.163], [-13.715, 8.876, 23.163], [-13.253, 15.123, 23.163], [-17.735, 13.987, 23.163], [-17.023, 11.716, 23.163], [-16.312, 9.444, 23.163], [-15.85, 15.691, 23.163], [-9.944, 12.284, 23.163], [-18.909, 10.012, 23.163], [-18.446, 16.259, 23.163]]}, "structure_relaxed_by_DFT": {"cell_angstrom": [[-0.249, 8.518, 0.0], [-9.676, 0.0, 0.0], [0.0, 0.0, 28.663]], "elements": ["Li", "Li", "Li", "Li", "O", "O", "O", "O", "C", "C", "C", "C", "O", "O", "O", "O", "O", "O", "O", "O", "Li", "Li", "Li", "Li", "Li", "Li", "Li", "Li", "O", "O", "O", "O", "C", "C", "C", "C", "O", "O", "O", "O", "O", "O", "O", "O", "Li", "Li", "Li", "Li", "Li", "Li", "Li", "Li", "O", "O", "O", "O", "C", "C", "C", "C", "O", "O", "O", "O", "O", "O", "O", "O", "Li", "Li", "Li", "Li", "Li", "Li", "Li", "Li", "O", "O", "O", "O", "C", "C", "C", "C", "O", "O", "O", "O", "O", "O", "O", "O", "Li", "Li", "Li", "Li", "Cu", "Cu", "Cu", "Cu", "Cu", "Cu", "Cu", "Cu", "Cu", "Cu", "Cu", "Cu", "Cu", "Cu", "Cu", "Cu", "Cu", "Cu", "Cu", "Cu", "Cu", "Cu", "Cu", "Cu", "Cu", "Cu", "Cu", "Cu", "Cu", "Cu", "Cu", "Cu", "Cu", "Cu", "Cu", "Cu", "Cu", "Cu", "Cu", "Cu", "Cu", "Cu", "Cu", "Cu", "Cu", "Cu", "Cu", "Cu", "Cu", "Cu", "Cu", "Cu", "Cu", "Cu", "Cu", "Cu", "Cu", "Cu", "Cu", "Cu"], "positions_angstrom": [[-4.203, 6.586, 5.521], [-1.66, 2.327, 5.521], [-9.041, 6.586, 5.521], [-6.498, 2.327, 5.521], [-4.88, 8.308, 5.5], [-2.336, 4.049, 5.5], [-9.717, 8.308, 5.5], [-7.174, 4.049, 5.5], [-6.591, 5.158, 5.733], [-4.047, 0.899, 5.733], [-1.753, 5.158, 5.733], [-8.885, 0.899, 5.733], [-2.393, 6.263, 5.687], [-9.526, 2.003, 5.687], [-7.231, 6.263, 5.687], [-4.688, 2.003, 5.687], [-5.324, 5.168, 6.04], [-2.781, 0.909, 6.04], [-0.486, 5.168, 6.04], [-7.619, 0.909, 6.04], [-1.78, 7.97, 6.153], [-8.913, 3.711, 6.153], [-6.618, 7.97, 6.153], [-4.075, 3.711, 6.153], [-5.063, 5.33, 8.017], [-2.52, 1.071, 8.017], [-0.225, 5.33, 8.017], [-7.358, 1.071, 8.017], [-1.497, 8.151, 8.146], [-8.629, 3.892, 8.146], [-6.335, 8.151, 8.146], [-3.791, 3.892, 8.146], [-5.085, 8.139, 8.468], [-2.542, 3.88, 8.468], [-0.247, 8.139, 8.468], [-7.38, 3.88, 8.468], [-4.427, 7.048, 8.451], [-1.883, 2.788, 8.451], [-9.265, 7.048, 8.451], [-6.721, 2.788, 8.451], [-6.797, 4.982, 8.811], [-4.254, 0.723, 8.811], [-1.959, 4.982, 8.811], [-9.091, 0.723, 8.811], [-2.626, 6.793, 8.936], [-0.082, 2.534, 8.936], [-7.464, 6.793, 8.936], [-4.92, 2.534, 8.936], [-6.435, 5.154, 10.771], [-3.903, 0.893, 10.774], [-1.595, 5.146, 10.757], [-8.737, 0.88, 10.776], [-2.254, 6.956, 10.896], [-9.404, 2.692, 10.905], [-7.117, 6.959, 10.902], [-4.56, 2.708, 10.894], [-1.691, 8.058, 11.269], [-8.819, 3.8, 11.231], [-6.527, 8.059, 11.238], [-3.974, 3.811, 11.231], [-4.625, 4.905, 11.233], [-2.11, 0.625, 11.285], [-9.472, 4.893, 11.226], [-6.926, 0.638, 11.238], [-5.277, 8.042, 11.571], [-2.725, 3.797, 11.563], [-0.45, 8.055, 11.635], [-7.57, 3.791, 11.559], [-3.99, 6.612, 11.7], [-1.467, 2.347, 11.7], [-8.851, 6.6, 11.718], [-6.301, 2.353, 11.684], [-4.976, 8.283, 13.544], [-2.414, 4.013, 13.542], [-9.817, 8.25, 13.626], [-7.265, 4.019, 13.538], [-3.669, 6.856, 13.689], [-1.184, 2.529, 13.67], [-8.555, 6.801, 13.698], [-6.024, 2.554, 13.655], [-2.433, 6.826, 14.067], [-9.605, 2.549, 13.998], [-7.285, 6.827, 13.964], [-4.758, 2.578, 13.941], [-6.616, 5.739, 13.948], [-4.1, 1.482, 13.965], [-1.778, 5.736, 14.027], [-8.964, 1.444, 14.107], [-1.861, 7.914, 14.476], [-9.02, 3.666, 14.207], [-6.713, 7.941, 14.228], [-4.18, 3.693, 14.183], [-4.817, 5.448, 14.332], [-2.312, 1.162, 14.345], [-9.646, 5.413, 14.395], [-7.133, 1.172, 14.344], [-12.727, 12.587, 17.026], [-12.013, 10.322, 17.092], [-11.559, 16.562, 16.856], [-10.852, 14.284, 17.075], [-15.331, 13.147, 17.069], [-14.613, 10.874, 17.05], [-13.893, 8.616, 17.037], [-13.471, 14.845, 17.073], [-17.914, 13.715, 17.057], [-17.181, 11.442, 17.04], [-16.496, 9.166, 17.078], [-16.012, 15.421, 17.023], [-10.128, 12.023, 17.026], [-19.07, 9.744, 17.005], [-18.635, 15.977, 17.039], [-12.254, 14.03, 19.084], [-11.524, 11.769, 19.073], [-10.803, 9.488, 19.046], [-10.38, 15.746, 19.044], [-14.844, 14.602, 19.088], [-14.121, 12.327, 19.074], [-13.422, 10.055, 19.086], [-12.912, 16.317, 19.031], [-17.426, 15.178, 19.066], [-16.732, 12.896, 19.085], [-16.012, 10.626, 19.081], [-15.54, 16.87, 19.077], [-19.318, 13.472, 19.081], [-18.612, 11.198, 19.058], [-17.912, 8.921, 19.073], [-11.759, 15.489, 21.111], [-11.048, 13.217, 21.111], [-10.336, 10.946, 21.111], [-9.625, 8.674, 21.111], [-14.356, 16.057, 21.111], [-13.645, 13.785, 21.111], [-12.933, 11.513, 21.111], [-12.222, 9.242, 21.111], [-16.953, 16.624, 21.111], [-16.242, 14.353, 21.111], [-15.53, 12.081, 21.111], [-14.819, 9.81, 21.111], [-18.838, 14.921, 21.111], [-18.127, 12.649, 21.111], [-17.416, 10.378, 21.111], [-12.542, 12.838, 23.167], [-11.831, 10.567, 23.167], [-11.368, 16.814, 23.167], [-10.657, 14.542, 23.167], [-15.139, 13.406, 23.167], [-14.427, 11.135, 23.167], [-13.716, 8.863, 23.167], [-13.254, 15.11, 23.167], [-17.736, 13.974, 23.167], [-17.024, 11.703, 23.167], [-16.313, 9.431, 23.167], [-15.85, 15.678, 23.167], [-9.945, 12.271, 23.167], [-18.91, 9.999, 23.167], [-18.447, 16.246, 23.167]]}, "notes_on_the_results": {"warnings": ["The ceramic's top, from which the height is taken, is at its highest O, and 0.27 Å above the bare face's. Of the atoms in its outer 1 Å, 2 of 12 O have risen by 0.11 to 0.27 Å, 4 of 8 Li have risen by 0.18 to 0.23 Å and 1 of 4 C has risen by 0.11 Å. The rest have kept their heights within 0.1 Å."]}, "run_times": ["search of a film's placings with PET-MAD (156 atoms): 96 s on 16 vCPUs (AMD EPYC).", "r²SCAN+rVV10 relaxation of a slab, 5 runs (60 to 156 atoms): 45 to 378 s each on 16 vCPUs (AMD EPYC, Intel Xeon).", "r²SCAN+rVV10 levels of a slab (156 atoms): 145 s on 16 vCPUs (Intel Xeon)."]}